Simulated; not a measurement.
{"formula": "PrScO3", "space_group": "Pnma", "property": "relaxed structure and ground state", "method": {"name": "revPBE", "program": "our DFT code", "in_general": "The crystal is relaxed with density functional theory in our DFT code, a plane-wave PAW code, using revPBE, a GGA functional, with spin. DFT starts from a learned potential's guess (PET-MAD or PET-OMat) where that lies near the starting structure, and from the starting structure too where the guess goes far. A few collinear magnetic orders are tried wherever a moment survives, and the relaxation keeps the starting symmetry unless such an order lowers it. All this is at 0 K, for perfectly ordered crystals, without zero-point energy, spin–orbit coupling, a Hubbard U or long-range dispersion forces.", "caveats": ["Holding 4f in the core can leave false steps in formation energy against La and Lu, which keep it in the valence. We haven't measured them in revPBE. A frozen 4f shell overstates the lanthanides' contraction. In our r²SCAN tests against measured cells, insulators' volumes were typically 2% too large with Pr or Nd and 1 to 2% too small with Dy to Tm, against 0.5% too large with Y, La or Lu.", "Our PAW files hold the 4f electrons of Pr in the core, as those of a trivalent ion, so its 4f moments and levels are left out unless a method treats that shell by name."]}, "notes": ["Pr is calculated as trivalent, with its 4f electrons held in the core, so their moment and levels are left out. Its PAW file is pslibrary's, regenerated by Quantum ESPRESSO 7.5's atomic code with an added f projector that was set by agreement with VASP.", "Holding 4f in the core can leave false steps in formation energy against La and Lu, which keep it in the valence. We haven't measured them in revPBE. A frozen 4f shell overstates the lanthanides' contraction. In our r²SCAN tests against measured cells, insulators' volumes were typically 2% too large with Pr or Nd and 1 to 2% too small with Dy to Tm, against 0.5% too large with Y, La or Lu."], "structure": {"cell": {"a": 5.883, "b": 8.172, "c": 5.675}, "sites": [["Pr", "4c", 0.0536, 0.25, 0.4844], ["Sc", "4a", 0, 0, 0], ["O", "4c", 0.4611, 0.25, 0.6064], ["O", "8d", 0.202, 0.5567, 0.7017]], "relaxed_in": "revPBE", "starting_structure": "a measured one from the Crystallography Open Database", "before_relaxation": {"space_group": "Pnma", "cell": {"a": 5.78, "b": 8.025, "c": 5.608}, "sites": [["Pr", "4c", 0.0507, 0.25, 0.4879], ["Sc", "4a", 0, 0, 0], ["O", "4c", 0.4605, 0.25, 0.6052], ["O", "8d", 0.1992, 0.5555, 0.6977]]}}, "values": {"volume_Å3_per_atom": 13.64, "density_g_per_cm3": 5.69, "formation_energy_eV_per_atom": -3.27, "band_gap_eV": 4.32, "least_direct_gap_eV": 4.32, "magnetic_order_without_4f_moments": "none"}, "measured": ["Measured at 298 K: a = 5.780 Å, b = 8.025 Å and c = 5.608 Å (Gesing et al., Zeitschrift für Kristallographie - New Crystal Structures 224, 365, 2009; COD 8103032). The relaxed volume is 4.9% larger. In the measured cell, the relaxed fractional coordinates put every atom within 0.03 Å of its measured place."], "notes_on_the_results": {"notes": ["Relaxed PrScO₃: space group Pnma, 20 atoms in the primitive cell, 13.64 Å³ per atom, 5.69 g/cm³", "Neighbours: Pr has 8 O at 2.39 to 2.93 Å [1 more O at 3.40 Å]. Sc has 6 O (2 at 2.12 and 4 at 2.14 Å) [ScO₆ octahedron]. O1 has 2 Sc at 2.14 Å (145° apart) and 2 Pr at 2.39 and 2.49 Å. O2 has 2 Sc at 2.12 and 2.14 Å (147° apart) and 3 Pr (1 at 2.42, 1 at 2.67 and 1 at 2.93 Å). The shortest Pr–Sc distance is 3.33 Å and Pr–Pr 3.97 Å.", "Formation energy: −3.270 eV per atom, from double hcp Pr (space group P6_3/mmc), hcp Sc (space group P6_3/mmc, ferromagnetic in revPBE, unlike the real metal) and O₂ molecules.", "Magnetism: no moments survive from a start with parallel spins. Pr's 4f moment is left out, since its 4f electrons are held in the core.", "Band gap (revPBE): 4.32 eV, direct, at Γ."]}, "run_times": {"this_calculation": ["Our DFT code, revPBE single point, 2 runs (20 atoms): 24 s (150 k-points) and 28 s (36 k-points, spin-polarised) on 4 vCPUs (Intel Xeon).", "Our DFT code, revPBE relaxation (20 atoms, 36 k-points, 6 steps): 57 s on 4 vCPUs (Intel Xeon).", "Our DFT code, revPBE single point with band energies (20 atoms, 36 k-points, bands at 72 k-points): 6 s on 16 vCPUs (AMD EPYC).", "Our DFT code, revPBE single point with band energies (20 atoms, 36 k-points, bands at 4 k-points): 11 s on 4 vCPUs (Intel Xeon).", "Together these used 9.6 vCPU-minutes."]}}